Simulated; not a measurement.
{"formula": "Sr2CoTiO6", "space_group": "Fm-3m", "property": "electronic permittivity and Born charges", "method": {"name": "HSE06 perturbation theory, with the ions held, on the structure from r²SCAN+U (U = 2.3 eV on Co and 1.4 eV on Ti), in its magnetic order and averaged over that order's domains", "program": "dft", "known_error": "In our tests of HSE06 on 15 magnetic insulators, beside four in which it gave no value or didn't finish, the electronic permittivity was typically 6% from the measured one, and no crystal's mean error was much over 10%, except in two compounds of Eu, whose values were 20 and 51% too high."}, "notes": ["The indices and the reflectance, at normal incidence, hold well below the gap and above the vibrations, and the polarisability is by Clausius and Mossotti's relation.", "Tensors have x along a and y in the plane of a and b, and a Born tensor is that of the atom at its site's listed position, with a row for each direction of the field.", "The structure's stability wasn't tested in HSE06.", "The remaining notes are on the crystal's structure and ground state.", "In our tests on oxides, the gap in r²SCAN with a U missed measured ones by 0.5 eV on average, and was about as often too wide as too narrow.", "r²SCAN+U can choose the wrong magnetic order, or give one to a crystal that really has none."], "caution": "Some of these results are doubtful; see the notes after them.", "structure": {"cell": {"a": 7.657}, "sites": [["Sr", "8c", 0.25, 0.25, 0.25], ["Co", "4a", 0, 0, 0], ["Ti", "4b", 0.5, 0.5, 0.5], ["O", "24e", 0.2455, 0, 0]], "relaxed_in": "r²SCAN+U (U = 2.3 eV on Co and 1.4 eV on Ti)", "starting_structure": "a calculated one from the Alexandria database"}, "values": {"electronic_permittivity": 6.82, "refractive_index": 2.61, "principal_refractive_indices": [2.612, 2.612, 2.612], "birefringence": 0.0, "reflectance_below_the_gap": 0.199, "electronic_polarisability_Å3_per_formula_unit": 17.7, "electronic_permittivity_tensor": [[6.82, 0, 0], [0, 6.82, 0], [0, 0, 6.82]], "born_charges_e": [{"site": "Sr", "mean": 2.52}, {"site": "Co", "mean": 5.08}, {"site": "Ti", "mean": 8.51}, {"site": "O", "mean": -3.11, "tensor": [[-5.99, 0, 0], [0, -1.67, 0], [0, 0, -1.67]]}]}, "ground_state": {"method": "r²SCAN+U", "program": "dft", "energy_above_hull_meV_per_atom": 39, "magnetic_order": "antiferromagnetic"}, "notes_on_the_results": {"notes": ["Where the gap without exact exchange is narrow or closed, as it is here, HSE06's electronic permittivity can be far off."]}, "run_times": {"this_property": ["HSE06 single point (20 atoms, 32 k-points, spin-polarised): 21 min on 16 vCPUs (Intel Xeon).", "HSE06 DFPT permittivity and Born charges with their ground state (20 atoms, 32 k-points, further k-points of its own for the field's response, spin-polarised): 27 min on 32 vCPUs (Intel Xeon).", "Together these used 20 vCPU-hours."]}}